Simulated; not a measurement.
{"formula": "SrCu4SbP2", "space_group": "P4/mmm", "property": "relaxed structure and formation energy", "method": {"name": "r²SCAN", "program": "dft", "known_error": "On compounds other than oxides and halides in our tests, it missed measured formation enthalpies by 0.06 eV per atom and volumes by 1.6% on average. Its competing phases and elements may have used any of our builds. Put on one zero, their energies agreed within 0.13 meV per atom in nine of ten, but about one magnetic run in fifty ended in another state."}, "notes": ["A learned potential took the relaxation's first steps, and DFT finished it. No distortion of lower symmetry was looked for, except any that an order of spins or orbitals brings, so the crystal may be unstable against one.", "The values with spin–orbit coupling rest on a further run, with no atom moved. All the others leave it out.", "The hull is built from a list of measured and predicted phases of these elements, in the same method. Most of those were relaxed by a learned potential and then loosely by DFT, which in a few left the potential's cell as it was.", "In our tests the cohesive energies of 22 transition metals missed by 0.4 eV per atom on average, and a compound carries its elements' errors in proportion.", "The states at the Fermi level are averaged over about 0.1 eV.", "Our list of phases has no other structure of this formula, so none was compared."], "structure": {"cell": {"a": 3.951, "c": 9.122}, "sites": [["Sr", "1a", 0, 0, 0], ["Cu", "4i", 0, 0.5, 0.3014], ["Sb", "1b", 0, 0, 0.5], ["P", "2h", 0.5, 0.5, 0.1751]], "relaxed_in": "r²SCAN", "before_relaxation": {"source": "a calculated one from the Alexandria database", "space_group": "P4/mmm", "cell": {"a": 3.98, "c": 9.173}, "sites": [["Sr", "1a", 0, 0, 0], ["Cu", "4i", 0, 0.5, 0.3005], ["Sb", "1b", 0, 0, 0.5], ["P", "2h", 0.5, 0.5, 0.1734]]}}, "values": {"formation_energy_eV_per_atom": -0.388, "energy_above_hull_meV_per_atom": 33, "cohesive_energy_eV_per_atom": 3.72, "band_gap_eV": 0.0, "states_at_fermi_level_per_eV_per_atom": 0.31, "unenhanced_sommerfeld_coefficient_mJ_per_K2_per_mol_of_atoms": 0.72, "density_g_per_cm3": 6.13, "volume_Å3_per_atom": 17.8, "magnetic_order": "none", "formation_energy_with_spin_orbit_eV_per_atom": -0.387, "band_gap_with_spin_orbit_eV": 0.0, "states_at_fermi_level_with_spin_orbit_per_eV_per_atom": 0.31, "dimensions_of_bonding": 3, "is_polar": false, "nearest_neighbours_Å": {"Cu–P": 2.29, "Cu–Sb": 2.68, "Sr–P": 3.22}, "neighbours": {"Sr": "8 P at 3.22 Å [SrP₈ cube]", "Cu": "2 P at 2.29 Å (120° apart), 2 Sb at 2.68 Å and 4 Cu at 2.79 Å", "Sb": "8 Cu at 2.68 Å [distorted cube]", "P": "4 Cu at 2.29 Å and 4 Sr at 3.22 Å [PCu₄Sr₄ square antiprism]"}, "shortest_distances_of_other_pairs_Å": {"Sr–Cu": 3.39, "Sr–Sr": 3.95, "Sb–Sb": 3.95}, "lowest_mixture_of_other_formulas": [{"formula": "SrCu5P3", "space_group": "Cmcm", "share_of_atoms": 0.614, "formation_energy_eV_per_atom": -0.421, "structure_is_from": "Alexandria"}, {"formula": "SrCu10P4", "space_group": "C2/m", "share_of_atoms": 0.171, "formation_energy_eV_per_atom": -0.285, "structure_is_by_analogy": true}, {"formula": "SrCuSb", "space_group": "P6_3/mmc", "share_of_atoms": 0.136, "formation_energy_eV_per_atom": -0.835, "structure_is_from": "the Materials Project"}, {"formula": "Sb", "share_of_atoms": 0.08}], "energy_above_that_mixture_meV_per_atom": 33}, "notes_on_the_results": {"notes": ["Through its 8 P, Sr shares faces with 4 Sr, and edges with 4 Sr. That count leaves out Cu and Sb.", "The formation energy is relative to fcc Sr (ferromagnetic in r²SCAN, unlike the real metal; the moments lower that metal by about 8 meV per Sr atom), fcc Cu, rhombohedral Sb and black P (measured enthalpies usually start from red P or else from white P, which lies higher).", "No lower state came from starting with parallel spins."]}, "run_times": {"relaxation_and_ground_state": ["The learned potential PET-MAD, first guess at the structure, which DFT may not use (8 atoms): 16 s on 4 vCPUs (AMD EPYC).", "r²SCAN single point, 5 runs (8 atoms): from 6 s (64 k-points, spin-polarised) to 14 s (256 k-points, spin-polarised, light settings) on 4 vCPUs (AMD EPYC), summing to 51 s.", "r²SCAN relaxation (8 atoms, 256 k-points, 4 steps): 18 s on 4 vCPUs (AMD EPYC).", "r²SCAN single point with band energies (8 atoms, 294 k-points, bands at 160 k-points): 16 s on 4 vCPUs (AMD EPYC).", "r²SCAN single point with density of states (8 atoms, 128 k-points, 1,024-point k-mesh for the density of states): 21 s on 4 vCPUs (AMD EPYC).", "r²SCAN+SOC single point with density of states (8 atoms, 128 k-points, 1,024-point k-mesh for the density of states): 15 s on 16 vCPUs (AMD EPYC).", "Together these used 12 vCPU-minutes."]}}